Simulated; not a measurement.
{"formula": "CsRb3K2F6", "space_group": "C2/m", "property": "Bader charges", "method": {"name": "r²SCAN, with Bader's analysis of the density", "program": "our DFT code", "known_error": "In our tests on over 100 crystals, our DFT code's and VASP's mean charges of an element differed by 0.01 e in the median, and by about 0.3 e at most, in perchlorates, where our DFT code's match a calculation with all the electrons."}, "notes": ["A Bader charge is not an oxidation state: in a salt it's usually smaller, and in an alloy it also counts how the atoms share the space.", "Our own script averages the atoms' charges, and gives any maximum of the density on a bond between two like atoms of a non-metal or metalloid to those atoms.", "The remaining notes are on the crystal's structure and ground state.", "The gap of a halide in r²SCAN is typically 25 to 35% too narrow, by our tests."], "values": {"mean_charges_e": {"Cs": 0.89, "Rb": 0.88, "K": 0.88, "F": -0.88}, "mean_basin_volumes_Å3": {"Cs": 34.3, "Rb": 26.2, "K": 20.4, "F": 18.4}}, "structure": {"cell": {"a": 6.87, "b": 11.885, "c": 6.86, "beta": 109.59}, "sites": [["Cs", "2a", 0, 0, 0], ["Rb", "2d", 0, 0.5, 0.5], ["Rb", "4h", 0, 0.1644, 0.5], ["K", "4g", 0, 0.333, 0], ["F", "4i", 0.2729, 0, 0.7555], ["F", "8j", 0.2406, 0.3226, 0.7547]], "relaxed_in": "r²SCAN", "starting_structure": "a calculated one from the Alexandria database"}, "ground_state": {"method": "r²SCAN", "program": "our DFT code", "energy_above_hull_meV_per_atom": 15, "magnetic_order": "none"}, "run_times": {"this_property": ["Our DFT code, r²SCAN single point with Bader charges (12 atoms, 160 k-points): 38 s on 4 vCPUs (Intel Xeon)."]}}